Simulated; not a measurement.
{"formula": "Ti5Pd4In", "space_group": "Pmmm", "property": "Bader charges", "method": {"name": "r²SCAN, with Bader's analysis of the density", "program": "our DFT code", "known_error": "In our tests on over 100 crystals, our DFT code's and VASP's mean charges of an element differed by 0.01 e in the median, and by about 0.3 e at most, in perchlorates, where our DFT code's match a calculation with all the electrons."}, "notes": ["Sites are numbered by element in the order of the structure's list, and are given only where an element's atoms differ by 0.05 e or more.", "A Bader charge is not an oxidation state: in a salt it's usually smaller, and in an alloy it also counts how the atoms share the space.", "Our own script averages the atoms' charges, and gives any maximum of the density on a bond between two like atoms of a non-metal or metalloid to those atoms.", "Electrons between the atoms, as in an electride, count as an atom's unless the density has a maximum there.", "The remaining notes are on the crystal's structure and ground state.", "r²SCAN can give a metal moments that are too large, or that the real one lacks, and can choose the wrong order."], "caution": "The crystal's structure or ground state is in some doubt; see the notes after the results.", "structure": {"cell": {"a": 2.875, "b": 3.903, "c": 14.407}, "sites": [["Ti", "1a", 0, 0, 0], ["Ti", "2q", 0, 0, 0.1954], ["Ti", "2q", 0, 0, 0.3873], ["Pd", "2t", 0.5, 0.5, 0.0973], ["Pd", "2t", 0.5, 0.5, 0.2935], ["In", "1h", 0.5, 0.5, 0.5]], "relaxed_in": "r²SCAN", "starting_structure": "a calculated one from the Alexandria database"}, "values": {"mean_charges_e": {"Ti": 1.2, "Pd": -1.3, "In": -0.78}, "charges_of_unlike_sites_e": {"Ti1": 1.26, "Ti2": 1.23, "Ti3": 1.13, "Pd1": -1.25, "Pd2": -1.35}, "mean_basin_volumes_Å3": {"Ti": 11.3, "Pd": 20.7, "In": 22.4}}, "ground_state": {"method": "r²SCAN", "program": "our DFT code", "energy_above_hull_meV_per_atom": 52, "magnetic_order": "antiferromagnetic", "kind_of_order_is_decided_in_this_method": false}, "notes_on_the_results": {"notes": ["The remaining notes are on the crystal's structure and ground state.", "The magnetic order is undecided, since the lowest states are too close to rank with confidence."]}, "run_times": {"this_property": ["Our DFT code, r²SCAN single point with Bader charges (20 atoms, 280 k-points, spin-polarised): 80 s on 16 vCPUs (Intel Xeon)."]}}